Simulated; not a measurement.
{"formula": "TiCuGa", "space_group": "P6_3/mmc", "property": "altermagnetism and spin splitting", "method": {"name": "r²SCAN", "program": "dft", "known_error": "Its classing of a given order agreed with a second analysis for all 137 antiferromagnets in our tests, so it is as sure as the calculated order and structure."}, "notes": ["The remaining notes are on the crystal's structure and ground state.", "r²SCAN can give a metal moments that are too large, or that the real one lacks, and can choose the wrong order."], "values": {"is_altermagnet": false, "largest_spin_moment_within_a_sphere_μB": 0.54}, "structure": {"cell": {"a": 4.159, "c": 5.748}, "sites": [["Ti", "2a", 0, 0, 0], ["Cu", "2c", "1/3", "2/3", 0.25], ["Ga", "2d", "1/3", "2/3", 0.75]], "relaxed_in": "r²SCAN", "starting_structure": "a calculated one from the Alexandria database"}, "ground_state": {"method": "r²SCAN", "program": "dft", "energy_above_hull_meV_per_atom": 0, "magnetic_order": "antiferromagnetic"}, "notes_on_the_results": {"notes": ["In the calculated order, spins are parallel out to 2.87 Å, and opposed in 2/3 of the Ti–Ti pairs at 4.16 Å and in 2/3 at 5.06 Å. The real crystal's pattern can be another.", "It isn't an altermagnet, since a translation takes one spin's atoms to the other's, which makes the two spins' bands the same at every k-point. None of the orders that were searched is one."]}}